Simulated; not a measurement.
{"formula": "RbSn2Br5", "space_group": "I4/mcm", "property": "the gap's shift by zero-point motion and by warming, and its slope", "method": {"name": "the gap with temperature, starting from the crystal as relaxed in r²SCAN+rVV10", "program": "VASP 6.6.1; our DFT code; the learned potential PET-OMAD; the learned potential PET-MAD", "settings": {"functional": "r2SCAN"}, "run_in": "r²SCAN", "in_general": "Second-order perturbation theory (Allen, Heine and Cardona, non-adiabatic) shifts the ground state's band edges by PBEsol's or r²SCAN's harmonic phonons, corrected for long polar waves. Thermal expansion comes from a learned potential, which relaxes the crystal itself, and its effect from the ground state's method. Anharmonicity, spin–orbit coupling and excitons are omitted. PBE's zero-point shifts mostly lie within 25% of measured ones (Miglio and others, 2020), and slopes are usually too gentle. A run that names no functional takes r²SCAN where the tool allows that for the crystal, and otherwise PBEsol. In our tests on 15 crystals, r²SCAN's zero-point shifts were 40% over measured ones at the median. PBEsol's shifts are ABINIT's or Quantum ESPRESSO 7.5's, with our own pseudopotentials. r²SCAN's are VASP's, from displaced supercells. Our scripts join the sums and work out α, the expansion, supercells' force constants and, outside ABINIT, the longest waves."}, "structure": {"cell": {"a": 8.355, "c": 14.604}, "sites": [["Rb", "4a", 0, 0, 0.25], ["Sn", "8h", 0.1777, 0.6777, 0], ["Br", "4c", 0, 0, 0], ["Br", "16l", 0.1605, 0.6605, 0.364]], "relaxed_in": "r²SCAN+rVV10", "starting_structure": "a calculated one from the Materials Project"}, "values": {"zero-point_shift_of_the_gap_with_r²SCAN's_phonons_in_meV": null, "shift_of_the_gap_at_300_K_from_the_static_crystal's_with_r²SCAN's_phonons_in_meV": null, "change_of_the_gap_with_temperature_near_300_K_with_r²SCAN's_phonons_in_meV/K": null, "change_of_the_gap_with_temperature_near_300_K_at_a_fixed_lattice_with_r²SCAN's_phonons_in_meV/K": null, "zero-point_shift_of_the_gap_at_a_fixed_lattice_with_r²SCAN's_phonons_in_meV": null, "shift_of_the_gap_at_300_K_at_a_fixed_lattice_with_r²SCAN's_phonons_in_meV": null, "band_gap_at_300_K_with_r²SCAN's_phonons_in_eV": null, "Fröhlich_coupling_α_of_the_more_strongly_coupled_carrier_with_r²SCAN's_phonons": null}, "notes_on_the_results": {"notes": ["The gap with temperature, by the non-adiabatic theory of Allen, Heine and Cardona in VASP, with r²SCAN's electrons and harmonic phonons in the ground state's own cell: no result. In r²SCAN it has an imaginary phonon, of 2i meV, away from Γ, so there are no harmonic vibrations to average over. So soft a mode depends on the functional and the meshes, and needn't mean that the crystal distorts. That phonon's wave vector is (0.5, 0.5, 0.5), in the reciprocal axes of the printed cell."]}, "run_times": {"this_calculation": ["Our DFT code, r²SCAN single point (16 atoms, 32 k-points): 8 s on 4 vCPUs (Intel Xeon).", "Our DFT code, r²SCAN DFPT permittivity and Born charges with their ground state (16 atoms, 32 k-points, further k-points of its own for the field's response): 12 s on 16 vCPUs (AMD EPYC).", "The learned potential PET-OMAD, relaxation, and quasi-harmonic phonons in supercells (16-atom unit cell): 92 s on 4 vCPUs (Intel Xeon).", "The learned potential PET-MAD, relaxation, and quasi-harmonic phonons in supercells (16-atom unit cell): 98 s on 4 vCPUs (Intel Xeon)."]}}